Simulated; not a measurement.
{"formula": "KLiICl", "space_group": "P3m1", "property": "spin–orbit splittings at the band edges", "method": {"name": "r²SCAN with spin–orbit coupling", "program": "dft", "known_error": "In our tests on 11 semiconductors with no atom heavier than tellurium, r²SCAN's split-off energies were typically 5% under the measured ones (in Carrier and Wei, arXiv:cond-mat/0403409), while its gaps are usually too narrow, and its spin splittings have had only one test against measurement (Sakano et al., arXiv:1205.3005)."}, "notes": ["The bands, and so the gap, were made self-consistent with spin–orbit coupling, with no atom moved.", "The remaining notes are on the crystal's structure and ground state.", "The gap of a halide in r²SCAN+rVV10 is typically 25 to 35% too narrow, by our tests.", "With spin–orbit coupling a gap in r²SCAN+rVV10 is usually too narrow, so it needn't be nearer the real one than the gap without."], "structure": {"cell": {"a": 4.588, "c": 7.169}, "sites": [["K", "1a", 0, 0, 0], ["Li", "1b", "1/3", "2/3", 0.5059], ["I", "1c", "2/3", "1/3", 0.6598], ["Cl", "1b", "1/3", "2/3", 0.1937]], "relaxed_in": "r²SCAN+rVV10", "starting_structure": "a calculated one from the Alexandria database"}, "values": {"r²SCAN_gap_without_the_coupling_eV": 5.18, "r²SCAN_gap_with_the_coupling_eV": 4.87, "valence_top_at": "Γ", "conduction_bottom_at": "Γ", "valence_spin_splitting_meV": 0, "valence_spin_splitting_coefficient_α_eV_Å": "under 0.05", "conduction_spin_splitting_meV": 0, "conduction_spin_splitting_coefficient_α_eV_Å": "under 0.05"}, "ground_state": {"method": "r²SCAN+rVV10", "program": "dft", "energy_above_hull_meV_per_atom": 92, "magnetic_order": "none"}, "notes_on_the_results": {"notes": ["Without the coupling, the valence edge at Γ has three levels within 246 meV. With it, the second pair of levels there lies 212 meV lower than the first, and the third 965 meV lower. The closest fit to one threefold level has a split-off energy of 833 meV. That doesn't count as a value, since without the coupling another level lies 717 meV lower, and the coupling here may be strong enough to mingle the two.", "Without the coupling, the conduction edge isn't a threefold level that lies clear of the other bands, so it gets no split-off energy.", "Spins at the valence edge: the band's two branches lie within 1 meV of each other. Near Γ they have no splitting that is linear in k, or one with a coefficient under 0.05 eV Å.", "Spins at the conduction edge: the band's two branches lie within 1 meV of each other. Near Γ they have no splitting that is linear in k, or one with a coefficient under 0.05 eV Å. The fit gives about 0.007, which is too small to be resolved here."]}, "run_times": {"this_property": ["r²SCAN single point, 2 runs (4 atoms): 5 s (100 k-points) and 7 s (384 k-points) on 4 vCPUs (Intel Xeon).", "r²SCAN single point with band energies, 2 runs (4 atoms, 100 k-points): 6 s (bands at 3 k-points) and 10 s (bands at 68 k-points) on 4 vCPUs (Intel Xeon).", "r²SCAN+SOC single point with band energies (4 atoms, 100 k-points, with a search for the band edges over many further k-points): 9 s on 16 vCPUs (Intel Xeon).", "Together these used 4.3 vCPU-minutes."]}}